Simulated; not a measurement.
{"title": "Diffusion of Sb through NbC, by Nb vacancies", "series": ["Guests in NbC, on the Nb site", "Sb in conducting carbides, on a metal's site"], "method": "Plane-wave PAW DFT in our DFT code, in a neutral periodic cell of the ideal crystal, of fixed size, at 0 K, with no zero-point energy or spin–orbit coupling. The learned potential PET-OMat-S 1.0 proposed starting structures, and gives none of the values. r²SCAN relaxed them with quicker settings: a 2×2×2 k-mesh, a smearing of 0.2 eV, coarser grids, larger cores for a host's late metals, and plane waves that fade out around 390 eV. r²SCAN's energies are single points at those structures, on a 5×5×5 mesh (interpolated from a coarser one) with that cutoff at 390 eV and a search for lower electronic and magnetic states, and are extrapolated from a smearing of 0.1 eV to none. PBEsol, RPBE and optB86b-vdW gave single points on the coarse mesh, with spin only where r²SCAN has moments and with those structures stretched to each one's own lattice, and take r²SCAN's correction for the mesh.", "search": "The potential found 29 forms and tried 138 paths between them. r²SCAN then made 19 relaxations, screened the saddles that could matter by single points, and made 10 climbing-image elastic bands, from bent starts. No saddle's vibrations were calculated. The search allows one vacancy, within 5.8 Å of the guest, and at most one host atom on a wrong site, so it leaves out clusters of vacancies. This is diffusion through the perfect lattice, while in a real film grain boundaries are often much faster.", "definitions": "The migration barrier is the highest saddle of the lowest path found on which the guest can travel without end, over the defect's lowest form. The pair has to travel as a whole, so the vacancy must also get round the guest, or leave it and come back. A binding energy is positive where the two attract. The activation energies are the highest saddle over the lone guest on its site, with and without the cost of making the vacancy, and hold at low temperature while few guests are paired. But where a vacancy costs less than the binding energy, most guests on these sites are paired in equilibrium, so the one with equilibrium vacancies counts from the pair, and equals the migration barrier. Clusters aren't allowed for. A guest that prefers another sort of site has to pay that difference too. A removed host atom goes to a reservoir at either of two limits. Each is where the host meets that pure element (body-centred cubic Nb; diamond) or, if that comes first, where the other element's vacancies cost nothing. Each method has its own limits, which are named as in r²SCAN. These are outer bounds, which ignore antisites, the host's other compounds and any that the guest would form. A relaxation volume is by how much the defect would swell a free crystal, and directions are on the conventional cell's three axes.", "known_errors": "Against measurements, the main method's activation energies with equilibrium vacancies, taken at a pure element's chemical potential or midway between the two and not at these records' narrower limits, were 51% off on average (2.25 eV, and at worst 101% too high, for Mo in MoSi₂) for 10 cases in TiC, ZrC, NbC, NiAl, MoSi₂, TiSi₂, CoSi₂ and TiN, and 9 were too high. That misses our mark for the values. The other functionals erred alike. The cell's size and the search's limits explain a part. The rest, which wasn't tested, is probably that real samples are off stoichiometry, and diffuse by clusters of defects or along boundaries. So diffusion in a real film may be many decades faster. The barrier wasn't checked apart from the other terms. In tests, a final mesh 1.6 times as dense moved 9 barriers by 0.01 eV on average (0.4% of their size, and 0.03 eV at most), and 21 vacancies' formation energies by 0.03 eV on average (1.4% of their size, and 0.13 eV at most). Cells of twice the size moved 14 barriers by 0.09 eV on average (3.0% of their size, and 0.39 eV at most), and 12 vacancies' formation energies by 0.07 eV on average (2.3% of their size, and 0.29 eV at most). VASP in our DFT code's place moved 7 barriers by 0.01 eV on average (0.3% of their size, and 0.02 eV at most), and 4 vacancies' formation energies by 0.01 eV on average (0.3% of their size, and 0.02 eV at most). The search can miss a lower path or form. Of 53 routes that a test searched again, twice as hard and with other potentials, 4 ended with a saddle or a resting form over 0.1 eV lower, and 2 with one that much higher, by up to 23% of the barrier. Binding energies are less sure in proportion. The denser mesh moved 7 of them by 0.03 eV on average (9% of their size, and 0.06 eV at most), and the larger cells moved 10 by 0.04 eV (10%, and 0.14 eV at most).", "host": {"name": "NbC", "structure": "rock salt", "space_group": "Fm-3m (225)", "r²SCAN lattice constants, Å": [4.482, 4.482, 4.482], "r²SCAN bulk modulus, GPa": 311, "supercell": "128 sites, at least 12.68 Å from their images", "formation energy, eV per atom": {"r²SCAN": -0.69, "PBEsol": -0.63, "RPBE": -0.61, "optB86b-vdW": -0.65}, "r²SCAN mean Bader charges, e": {"Nb": 1.85, "C": -1.85}, "r²SCAN chemical potentials, in eV from the pure elements'": {"Nb-rich (where C vacancies cost nothing)": {"Nb": -1.32, "C": -0.06}, "C-rich": {"Nb": -1.38, "C": 0.0}}}, "values": {"migration barrier, eV": {"r²SCAN": 4.73, "PBEsol": 5.06, "RPBE": 4.6, "optB86b-vdW": 4.88}, "vacancy's formation energy, eV": {"against pure Nb": {"r²SCAN": 4.43, "PBEsol": 4.94, "RPBE": 4.22, "optB86b-vdW": 4.68}, "Nb-rich (where C vacancies cost nothing)": {"r²SCAN": 3.11, "optB86b-vdW": 3.5}, "C-rich": {"r²SCAN": 3.04, "optB86b-vdW": 3.38}}, "activation energy with equilibrium vacancies, eV": {"Nb-rich (where C vacancies cost nothing)": {"r²SCAN": 7.74, "optB86b-vdW": 8.32}, "C-rich": {"r²SCAN": 7.68, "optB86b-vdW": 8.2}}, "binding energy of the lowest pair, eV": {"r²SCAN": 0.09, "PBEsol": 0.07, "RPBE": 0.06, "optB86b-vdW": 0.06}, "activation energy at a fixed concentration of vacancies, eV": {"r²SCAN": 4.64, "PBEsol": 4.99, "RPBE": 4.54, "optB86b-vdW": 4.82}, "r²SCAN binding energy of a pair 5.49 Å apart, eV": -0.04, "the path's highest hop that moves the guest": {"in which": "the guest moves 2.8 Å", "its top over the lowest pair, eV": {"r²SCAN": 2.4, "PBEsol": 2.65, "RPBE": 2.43, "optB86b-vdW": 2.54}}, "directions": "That barrier is for travel in all three dimensions.", "agreement": "r²SCAN, PBEsol, RPBE and optB86b-vdW put the migration barrier from 4.60 to 5.06 eV, a spread of 10% of r²SCAN's value."}, "rates": {"about": "Each is log₁₀ of a rate in s⁻¹, as ν exp(−E/kT) with that functional's energy. ν is 4.9 THz, the frequency in a sine-shaped well of the limiting hop's r²SCAN height, length and mass. That leaves out the entropy and the number of equivalent hops, which can add two or more decades, and an error of 0.1 eV is 0.75 decades at 400 °C.", "one pair's passages over the highest saddle": {"100 °C": {"r²SCAN": -51.2, "PBEsol": -55.7, "RPBE": -49.4, "optB86b-vdW": -53.2}, "400 °C": {"r²SCAN": -22.7, "PBEsol": -25.2, "RPBE": -21.8, "optB86b-vdW": -23.9}, "800 °C": {"r²SCAN": -9.5, "PBEsol": -11.1, "RPBE": -8.9, "optB86b-vdW": -10.2}}}, "the lowest form, in r²SCAN": {"form": "The guest is on a site of Nb, 0.02 Å from its centre. Empty site: Nb (4.5 Å from the guest).", "guest's nearest atoms' distances, Å": {"C": [2.18, 2.25, 2.26, 2.26, 2.26, 2.26]}, "guest's Bader charge, e": 1.78, "guest's Bader volume, Å³": 12.0, "guest's moment, μB": 0.0, "relaxation volume, Å³": 1.8, "atoms around the guest (x y z from it, Å)": "C 2.18 0.00 0.00; C -2.25 0.00 0.00; C -0.04 0.00 -2.26; C -0.04 2.26 0.00; C -0.04 -2.26 0.00; C -0.04 0.00 2.26; Nb -0.04 2.27 2.27; Nb -0.01 -2.28 -2.27; Nb -0.03 2.28 -2.27; Nb 2.32 2.23 -0.01; Nb 2.32 0.00 -2.24; Nb -0.03 -2.28 2.28; Nb 2.32 -0.01 2.23; Nb 2.32 -2.24 0.00; Nb -2.32 0.01 -2.27; Nb -2.32 -2.27 0.01; Nb -2.32 2.27 0.00; Nb -2.32 0.00 2.27"}, "the highest saddle, in r²SCAN": {"on a hop in which": "an atom of Nb moves 3.16 Å", "that atom's nearest atoms' distances, Å": {"C": [1.97, 2.0, 2.26, 2.28]}, "guest's nearest atoms' distances, Å": {"C": [2.09, 2.16, 2.17, 2.37, 2.38, 2.61], "Nb": [2.61]}, "guest's Bader charge, e": 1.62, "guest's Bader volume, Å³": 12.3, "guest's moment, μB": 0.0, "relaxation volume, Å³": 9.8, "atoms around the guest (x y z from it, Å)": "C -0.14 -2.08 0.15; C -0.14 0.21 -2.14; C 2.15 0.21 0.15; C -2.34 0.27 0.25; C -0.23 0.26 2.36; Nb -1.19 1.97 1.22; C 0.12 2.60 -0.11; Nb -0.13 -2.13 -2.20; Nb 2.17 0.23 -2.15; Nb 2.22 -2.12 0.16; Nb -2.46 -2.03 0.16; Nb -0.14 -2.02 2.48; Nb -2.42 0.28 -2.12; Nb 2.12 0.27 2.43; Nb 2.18 2.52 0.18; Nb -0.19 2.53 -2.17"}, "path": {"about": "Energies here are r²SCAN's with the quicker settings, over form A, which is the lowest with the final ones. These hops can be repeated without end, and each round advances the guest by 1.58 Å along [1 -1 0] on average.", "forms": {"A": {"energy, eV": 0.0, "form": "The guest is on a site of Nb, 0.02 Å from its centre. Empty site: Nb (4.5 Å from the guest)."}, "B": {"energy, eV": 0.04, "form": "The guest is on a site of Nb, 0.19 Å from its centre. Empty site: Nb (3.0 Å from the guest)."}}, "hops": [{"from": "B", "to": "B", "in which": "an atom of Nb moves 3.16 Å", "top, eV": 4.6}, {"from": "B", "to": "B", "in which": "the guest moves 2.8 Å", "top, eV": 2.33}]}, "notes_on_the_results": {"doubts": ["In PBEsol and RPBE, unlike r²SCAN, this ideal crystal would gain by forming vacancies or its elements at any chemical potentials, so they have no values at the limits. In PBEsol that may come only from a slight distortion of the perfect supercell."]}, "run_times": ["r²SCAN relaxation of the perfect supercell, in our DFT code (128 atoms): 99 s on 16 vCPUs (AMD EPYC).", "r²SCAN single points at the full cutoff, on the fine mesh with a search for lower electronic states, and on the coarse mesh, in our DFT code, 2 runs (127 to 128 atoms): 658 to 736 s each on 16 vCPUs (AMD EPYC).", "single points in PBEsol, RPBE, optB86b-vdW, in our DFT code, 2 runs (127 to 128 atoms): 96 s each on 8 vCPUs (AMD EPYC).", "relaxations of a reference crystal or molecule in each functional, in our DFT code, 8 runs (1 to 8 atoms): 4 to 56 s each on 8 vCPUs (AMD EPYC).", "a search for forms and paths with the learned potential PET-OMat-S 1.0, which only proposes structures (127 atoms): 2,267 s on 8 vCPUs (AMD EPYC).", "a stretch of the search for the lowest path, which is many r²SCAN relaxations and elastic bands, in our DFT code (127 atoms): 273 s on one H100.", "r²SCAN single points at the full cutoff, on the fine mesh with a search for lower electronic states, and on the coarse mesh, in our DFT code, 7 runs (127 to 128 atoms): 25 to 41 s each on one H100.", "single points in PBEsol, RPBE, optB86b-vdW, in our DFT code, 2 runs (127 to 128 atoms): 14 to 25 s each on one H100.", "a search for single sites' forms with the learned potential PET-OMat-S 1.0, which only proposes structures, 2 runs (127 to 128 atoms): 72 to 439 s each on 4 vCPUs (AMD EPYC).", "r²SCAN relaxations of one site, in our DFT code, 2 runs (127 to 128 atoms): 108 to 807 s each on 8 vCPUs (AMD EPYC, AMD EPYC 9755)."]}